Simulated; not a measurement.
{"material": "amorphous Ge₂₃Se₇₇", "family": "infrared chalcogenide glasses", "design": {"base": "Se", "second": "Ge", "second_percent": 23, "third": null, "third_percent": 0, "fourth": null, "fourth_percent": 0}, "nominal_atomic_percent": {"Ge": 23.0, "Se": 77.0}, "method": "One cell of this glass, which learned potentials quenched from the melt and DFT then relaxed. One cell's values scatter about the glass's. The melts were cooled under a load, which was chosen to bring six trial glasses near their measured densities. So fast a quench leaves more disorder than a real glass has, and the composition may really crystallise or unmix. VASP then calculated the cells in r²SCAN+rVV10 at one k-point, without spin. A cell counts as relaxed if no force is over 0.15 eV/Å. A learned potential proposes how the ions follow a strain or a field, and directions in which it slides are pinned. That can leave one cell's modulus a fifth too high. The moduli are Voigt's averages, an upper bound. Neighbours are counted within 0.4 Å of the sum of their covalent radii but not across four-membered rings, and their means are over the atoms. The mean bond length averages each kind of bond's median. The formation energy is from the elements' crystals and molecules, whose runs had their own cutoff and k-meshes, with no correction. The electrons' responses are plain r²SCAN's. The spectrum is of independent electrons on a finer mesh, with the empty bands raised by HSE06's shift. Tauc's line is fitted where α is 100,000 to 400,000 per cm. The index is at 1550 nm, from that spectrum alone. The index leaves out the defects' absorption, below the Tauc gap or under 0.25 eV in r²SCAN. A nearly gapless cell's index can be a fifth from the others'.", "check_against_measurements": {"summary": "Against measurements on chalcogenide films and glasses, this method's mean error, and its root-mean-square error in a change, were: density 3% low and 4% (32 cases, and 1 with no value); Young's modulus 14% low and 20% (32 cases); index 7% high and 11% (18 cases); dielectric constant κ 4% high and 24% (8 cases, and 2 with no value); Tauc gap 22% low and 29% (27 cases). Over amorphous materials of all sorts, they were 1% high and 2% for 50 bond lengths, and 1% high and 13% for 53 coordination numbers. Between like materials the Tauc gap did no better than predicting no change. There were too few cases to judge dielectric constant κ. No formation energy or thermal conductivity was compared.", "properties": {"density": {"bar": "met", "least_change_taken_as_resolved": "10%"}, "Young's modulus": {"bar": "missed, with an error in a change of 20%, against a bar of 13% and 44% for predicting no change", "least_change_taken_as_resolved": "22%"}, "refractive index": {"bar": "missed, with an error in a change of 11%, against a bar of 3.5% and 22% for predicting no change", "least_change_taken_as_resolved": "13%"}, "mean bond length": {"bar": "missed, with an error in a change of 2.7% among films, against a bar of 2% and 22% for predicting no change", "least_change_taken_as_resolved": "4%"}, "mean coordination number": {"bar": "missed, with an error in a change of 13% (15% among films), against a bar of 10% and 69% for predicting no change", "least_change_taken_as_resolved": "17%"}}, "failed": {"Tauc gap, between like materials": "an error in a change of 29%, against a bar of 9% and 24% for predicting no change"}}, "atoms_in_the_cell": {"Ge": 23, "Se": 77}, "density_g_per_cm3": 4.177, "youngs_modulus_gpa": 16.12, "mean_coordination": 2.46, "mean_bond_length_angstrom": 2.377, "formation_energy_ev_per_atom": -0.121, "static_dielectric_constant": 8.891, "refractive_index": 2.53, "tauc_gap_ev": 1.764, "bulk_modulus_gpa": 11.247, "shear_modulus_gpa": 6.391, "electronic_dielectric_constant": 6.373, "hse06_gap_between_levels_at_gamma_ev": 1.894, "failures": [], "structure_from_the_learned_potential": {"cubic_cell_side_angstrom": 14.528, "positions_angstrom": {"Ge": [[1.408, 1.47, 10.935], [12.784, 10.211, 8.616], [11.607, 13.489, 7.788], [8.562, 10.668, 2.238], [4.264, 11.085, 12.314], [14.293, 4.472, 10.142], [13.547, 1.628, 2.392], [11.475, 14.486, 4.95], [8.019, 4.195, 12.546], [10.358, 7.976, 7.667], [2.632, 11.977, 6.234], [12.007, 7.32, 10.903], [7.87, 8.729, 4.901], [7.037, 10.612, 13.355], [9.753, 6.396, 13.735], [6.009, 2.706, 6.384], [1.154, 12.133, 3.554], [8.726, 5.941, 2.893], [8.964, 13.651, 13.153], [5.034, 11.572, 8.758], [0.154, 6.85, 1.331], [14.386, 10.393, 0.89], [10.243, 2.809, 3.023]], "Se": [[9.746, 13.816, 9.334], [10.436, 10.098, 8.691], [9.459, 0.924, 4.205], [12.093, 11.821, 12.686], [10.724, 6.211, 9.23], [6.614, 10.695, 5.271], [13.679, 1.369, 11.657], [13.982, 10.482, 3.207], [6.851, 4.277, 10.498], [13.626, 9.342, 6.554], [14.32, 2.858, 4.354], [13.017, 14.013, 3.233], [10.918, 12.368, 5.826], [8.081, 7.657, 7.033], [4.829, 6.172, 6.527], [9.851, 9.461, 3.829], [8.364, 13.859, 0.914], [9.698, 5.628, 5.056], [0.248, 6.818, 3.746], [2.639, 2.216, 7.593], [2.019, 10.425, 12.668], [7.338, 11.097, 8.489], [7.57, 0.719, 12.06], [3.731, 5.675, 8.538], [11.268, 14.003, 12.668], [8.139, 3.508, 7.162], [4.111, 0.584, 4.246], [6.347, 11.212, 2.981], [13.42, 12.468, 8.951], [8.212, 9.256, 0.344], [4.316, 1.507, 13.359], [5.706, 9.238, 11.94], [8.168, 3.723, 2.278], [7.998, 2.575, 9.301], [4.878, 2.129, 8.405], [1.552, 13.297, 1.508], [0.847, 13.361, 5.552], [1.734, 0.455, 8.771], [1.929, 3.775, 10.942], [4.262, 12.754, 10.635], [11.903, 7.813, 5.861], [13.433, 4.861, 0.941], [2.197, 9.915, 0.437], [10.027, 12.475, 1.791], [5.312, 11.984, 14.256], [4.667, 0.611, 0.9], [1.845, 10.664, 8.065], [14.514, 5.475, 8.01], [13.254, 8.424, 0.245], [2.402, 0.182, 12.663], [13.667, 8.968, 10.42], [7.923, 13.355, 7.981], [11.523, 4.341, 4.347], [4.685, 4.27, 5.158], [2.564, 4.427, 0.367], [12.36, 1.033, 6.872], [6.784, 7.229, 3.362], [7.378, 6.163, 13.693], [7.332, 2.289, 13.806], [6.366, 0.909, 4.86], [0.459, 3.705, 14.1], [2.286, 6.779, 0.246], [10.377, 4.393, 12.602], [4.532, 13.125, 7.023], [13.547, 5.838, 11.947], [1.739, 6.896, 8.634], [11.56, 2.193, 1.162], [8.499, 11.717, 11.886], [0.695, 1.135, 0.805], [10.469, 6.775, 1.468], [10.529, 8.299, 12.511], [1.224, 4.677, 3.905], [3.763, 2.127, 2.573], [13.801, 12.402, 14.319], [3.099, 10.886, 4.186], [3.875, 9.526, 8.374], [12.833, 2.598, 9.849]]}}, "structure_relaxed_by_dft": {"cubic_cell_side_angstrom": 14.552, "positions_angstrom": {"Ge": [[1.348, 1.524, 10.892], [12.84, 10.265, 8.701], [11.638, 13.493, 7.795], [8.594, 10.643, 2.236], [4.251, 11.195, 12.339], [14.318, 4.543, 10.126], [13.566, 1.55, 2.367], [11.47, 14.464, 4.928], [8.082, 4.144, 12.583], [10.448, 8.032, 7.7], [2.649, 12.036, 6.245], [12.074, 7.369, 10.959], [7.927, 8.74, 4.931], [7.004, 10.631, 13.402], [9.802, 6.379, 13.759], [6.033, 2.682, 6.414], [1.148, 12.106, 3.549], [8.8, 5.952, 2.916], [8.91, 13.662, 13.195], [5.06, 11.615, 8.798], [0.142, 6.857, 1.345], [14.336, 10.415, 0.877], [10.29, 2.786, 3.032]], "Se": [[9.79, 13.795, 9.362], [10.494, 10.145, 8.752], [9.454, 0.892, 4.187], [12.065, 11.894, 12.581], [10.857, 6.252, 9.234], [6.687, 10.735, 5.271], [13.635, 1.434, 11.622], [13.999, 10.449, 3.222], [6.818, 4.079, 10.581], [13.753, 9.295, 6.717], [14.317, 2.764, 4.346], [13.002, 13.958, 3.209], [10.926, 12.347, 5.85], [8.175, 7.684, 7.075], [4.953, 6.131, 6.625], [9.907, 9.443, 3.828], [8.299, 13.799, 0.94], [9.773, 5.615, 5.062], [0.26, 6.724, 3.765], [2.634, 2.293, 7.554], [1.979, 10.643, 12.701], [7.357, 11.088, 8.487], [7.445, 0.674, 12.157], [3.749, 5.693, 8.574], [11.208, 14.063, 12.729], [8.172, 3.426, 7.219], [4.055, 0.617, 4.284], [6.378, 11.173, 2.969], [13.504, 12.529, 8.938], [8.164, 9.233, 0.339], [4.265, 1.567, 13.374], [5.648, 9.312, 11.94], [8.223, 3.732, 2.298], [7.995, 2.43, 9.336], [4.865, 2.132, 8.426], [1.456, 13.195, 1.427], [0.88, 13.434, 5.493], [1.663, 0.548, 8.703], [1.929, 3.818, 10.891], [4.247, 12.847, 10.635], [11.979, 7.89, 5.892], [13.514, 4.822, 0.937], [2.155, 9.991, 0.419], [10.037, 12.467, 1.758], [5.31, 12.054, 14.294], [4.548, 0.683, 0.904], [1.851, 10.782, 8.12], [14.53, 5.534, 7.982], [13.241, 8.412, 0.26], [2.381, 0.251, 12.625], [13.696, 9.081, 10.556], [7.976, 13.334, 7.971], [11.593, 4.285, 4.379], [4.72, 4.276, 5.202], [2.601, 4.553, 0.36], [12.353, 1.011, 6.845], [6.836, 7.206, 3.428], [7.431, 6.127, 13.729], [7.422, 2.271, 13.902], [6.344, 0.904, 4.847], [0.58, 3.736, 14.103], [2.241, 6.942, 0.21], [10.45, 4.396, 12.589], [4.598, 13.136, 7.014], [13.631, 5.882, 11.975], [1.765, 6.952, 8.522], [11.591, 2.168, 1.149], [8.47, 11.731, 11.922], [0.686, 1.056, 0.777], [10.506, 6.813, 1.464], [10.563, 8.31, 12.558], [1.214, 4.57, 3.861], [3.652, 2.167, 2.639], [13.758, 12.4, 14.267], [3.07, 10.847, 4.237], [3.859, 9.593, 8.419], [12.828, 2.689, 9.815]]}}, "run_times": ["melt and quench on a learned NEP in LAMMPS, and an anneal on PET-MAD-S 1.6, 6 runs (100 atoms): 791 to 1,201 s each on 4 vCPUs (AMD EPYC).", "r²SCAN+rVV10 relaxation in VASP, 6 runs (100 atoms): 435 to 1,938 s each on 16 vCPUs (AMD EPYC, Intel Xeon).", "r²SCAN response to a field in VASP, 4 runs (100 atoms): 1,221 to 2,270 s each on 16 vCPUs (AMD EPYC, Intel Xeon).", "r²SCAN+rVV10 force constants in VASP, 4 runs (100 atoms): 515 to 1,366 s each on 16 vCPUs (AMD EPYC, Intel Xeon).", "r²SCAN+rVV10 elastic constants in VASP, 6 runs (100 atoms): 712 to 1,521 s each on 16 vCPUs (AMD EPYC).", "HSE06 levels in VASP, 4 runs (100 atoms): 158 to 204 s each on 16 vCPUs (AMD EPYC, Intel Xeon).", "r²SCAN optical spectrum in VASP, 4 runs (100 atoms): 534 to 703 s each on 16 vCPUs (AMD EPYC)."]}